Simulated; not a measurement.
{"material": "Pt₇Cu on GaAs(001)", "family": "metallic compounds on III–V and II–VI semiconductors", "design": {"semiconductor": "GaAs", "face": "(001)", "contact": "Pt7Cu"}, "name": "Pt₇Cu on GaAs(001)", "semiconductor": "GaAs", "semiconductor_face": "(001)", "contact": "Pt7Cu", "contact_structure": "relaxed from COD 9017665", "contact_space_group": "Fm-3m", "spin": "none, so any magnetic order is left out", "terminating_element": null, "segregated_element": null, "method": "Periodic cells of alternating semiconductor and contact, each with two interfaces and its own orientation of the contact, which takes the strain. The learned potential PET-MAD chose each cell's endings and arrangement. Our DFT code then relaxed all but the semiconductor's middle in r²SCAN (PAW, 480 eV). A barrier joins r²SCAN's Fermi level to the bulk's HSE06 band edges through the electrostatic potential in that middle, with spin–orbit coupling in the valence edge. It and the interface energy are means of the cell's two interfaces. The interface energy is against the bulk semiconductor and the strained contact, whose strain energy is the learned potential's, at the chemical potentials given, which are in the middle of any range that is left free, and against the pure element for any added atoms. That with no reservoir has each cell at the potentials that favour it least, of those that the two crystals allow. A relaxation has settled once its forces are under 0.12 eV/Å and the next step promises under 0.03 eV, or once they are under 0.35 eV/Å and two steps have gained under 0.03 eV.", "check_against_measurements": {"summary": "This method failed its comparison with measurements on such contacts. Against 47 published barriers of cleanly laid contacts on III–V crystals, nearly all pure metals and two on an antimony-covered face, it was 0.30 eV off (root mean square), and 0.19 eV too low on average. The difference between two contacts on one crystal was 0.22 eV off, which is worse than the 0.17 eV of predicting none, though the difference between two semiconductors under one metal did beat that. These compounds, the ordered alloys and interface energies are unchecked. So these values are this method's, and aren't known to be a real contact's.", "properties": {}}, "notes": ["arsenic's chemical potential is against its layers as r²SCAN relaxed them, which lie much further apart than in grey arsenic", "every interface is clean and at 0 K; the search lets the outer 3 to 4 Å of each crystal mix, which for a reactive metal can take up most or all of the contact, as that may be only 11 Å thick", "the search is short and can miss the lowest arrangement, and the barriers have no image lowering or band bending", "the k-mesh is shifted to leave out the zone's centre, so states at a band's very edge aren't sampled; a negative barrier means that the Fermi level lies in the band, and its size is rough", "VASP supplied the band edges' small steps from the k-mesh to the true extrema, and the spin–orbit shift"], "caution": "Some of these results are doubtful; see the notes after them.", "electron_barrier_eV": 0.82, "hole_barrier_eV": 0.4, "hse06_band_gap_eV": 1.23, "interface_energy_J_per_m2": -0.17, "interface_energy_with_no_reservoir_J_per_m2": 0.14, "values_are": "means over the cells", "cells_without_a_result": 0, "barrier_standard_error_eV": 0.1, "barrier_standard_error_is": "from the 0.14 eV by which such a contact's cells usually scatter", "chemical_potentials_against_the_elements_eV": {"Ga": -0.45, "As": -0.45, "Pt": -0.05, "Cu": -0.36}, "cells": [{"contact_face": "(100)", "contact_strains_percent": [2.7, 2.7], "area_angstrom2": 64.3, "formula": "As32Cu6Ga39Pt50", "electron_barrier_eV": 0.8, "hole_barrier_eV": 0.42, "interface_energy_J_per_m2": -0.25, "rough_electron_barriers_at_the_semiconductors_upper_and_lower_faces_from_the_field_in_its_middle_eV": [0.75, 0.86], "k_mesh": [4, 4, 1], "largest_force_eV_per_angstrom": 0.079, "relaxation_settled": true, "thickest_mixed_layer_angstrom": 3.3, "contact_atoms": 56, "contact_atoms_over_3.6_angstrom_from_the_semiconductors": 25, "structure_from_the_learned_potential": {"lattice_angstrom": [[8.019, 0.0, 0.0], [0.0, 8.019, 0.0], [-0.218, -0.065, 37.825]], "species": ["Pt", "Pt", "Pt", "Pt", "Pt", "Cu", "Cu", "Pt", "Ga", "Pt", "Pt", "Pt", "Pt", "Pt", "Pt", "Pt", "Pt", "Ga", "Ga", "Ga", "Ga", "As", "As", "As", "As", "Ga", "Ga", "Ga", "Ga", "As", "As", "As", "As", "Ga", "Ga", "Ga", "Ga", "As", "As", "As", "As", "Ga", "Ga", "Ga", "Ga", "As", "As", "As", "As", "Ga", "Ga", "Ga", "Ga", "As", "As", "As", "As", "Ga", "Ga", "Ga", "Ga", "As", "As", "As", "As", "Ga", "Ga", "Ga", "Ga", "As", "As", "As", "As", "Ga", "Ga", "Ga", "Ga", "As", "As", "As", "Pt", "As", "Pt", "Ga", "Pt", "Pt", "Pt", "Pt", "Pt", "Ga", "Ga", "Pt", "Ga", "Ga", "Ga", "Pt", "Pt", "Pt", "Pt", "Pt", "Pt", "Cu", "Cu", "Pt", "Pt", "Pt", "Pt", "Pt", "Pt", "Pt", "Pt", "Cu", "Cu", "Pt", "Pt", "Pt", "Pt", "Pt", "Pt", "Pt", "Pt", "Pt", "Pt", "Pt", "Pt", "Pt", "Pt"], "cartesian_positions_angstrom": [[4.072, 3.861, -13.777], [0.094, 3.891, -13.788], [2.119, 1.868, -13.774], [0.222, 7.889, -13.784], [6.13, 5.908, -13.75], [6.129, 1.9, -13.76], [2.092, 5.926, -13.727], [4.261, 7.946, -13.63], [6.427, 7.935, -12.086], [6.102, 3.851, -11.921], [1.996, 3.884, -11.827], [3.988, 5.705, -11.846], [8.037, 1.86, -11.776], [2.16, 7.876, -11.788], [4.054, 2.024, -11.736], [0.073, 5.886, -11.76], [4.703, 7.796, -10.377], [1.989, 1.916, -10.165], [6.133, 5.733, -10.204], [2.008, 5.904, -10.125], [6.154, 2.121, -10.07], [2.066, 7.956, -8.588], [2.034, 3.933, -8.593], [6.053, 4.011, -8.468], [6.026, 0.199, -8.395], [4.002, 4.024, -7.121], [0.063, 3.969, -7.113], [0.101, 7.952, -7.125], [3.998, 0.046, -7.043], [4.008, 6.024, -5.677], [3.996, 2.047, -5.649], [8.033, 5.973, -5.678], [8.029, 1.96, -5.691], [6.015, 2.005, -4.253], [6.015, 6.015, -4.253], [2.005, 2.005, -4.253], [2.005, 6.015, -4.253], [6.015, 4.01, -2.835], [6.015, 0.0, -2.835], [2.005, 4.01, -2.835], [2.005, 0.0, -2.835], [0.0, 0.0, -1.418], [0.0, 4.01, -1.418], [4.01, 0.0, -1.418], [4.01, 4.01, -1.418], [0.0, 2.005, 0.0], [0.0, 6.015, 0.0], [4.01, 2.005, 0.0], [4.01, 6.015, 0.0], [2.005, 6.015, 1.418], [2.005, 2.005, 1.418], [6.015, 6.015, 1.418], [6.015, 2.005, 1.418], [2.005, 0.0, 2.835], [2.005, 4.01, 2.835], [6.015, 0.0, 2.835], [6.015, 4.01, 2.835], [4.01, 4.01, 4.253], [4.01, 0.0, 4.253], [8.019, 4.01, 4.253], [8.019, 0.0, 4.253], [4.029, 6.014, 5.682], [3.996, 2.001, 5.681], [8.022, 6.016, 5.672], [8.004, 2.006, 5.65], [2.015, 6.028, 7.082], [1.965, 2.01, 7.085], [6.02, 2.006, 7.09], [6.033, 6.019, 7.123], [1.972, 4.021, 8.498], [1.99, 0.006, 8.507], [6.07, 0.016, 8.538], [6.036, 3.996, 8.532], [3.99, 3.8, 9.855], [4.026, 0.236, 9.86], [0.013, 3.973, 9.996], [0.038, 7.961, 10.019], [3.792, 6.102, 11.15], [7.804, 5.939, 11.44], [0.345, 1.958, 11.452], [3.864, 2.042, 11.507], [6.091, 1.866, 12.589], [5.753, 5.922, 12.782], [3.871, 4.099, 12.84], [1.698, 5.805, 12.938], [3.701, 7.839, 12.951], [1.871, 1.945, 13.414], [5.86, 3.553, 14.44], [5.991, 0.159, 14.434], [7.627, 5.794, 14.523], [1.929, 7.632, 14.75], [3.781, 5.759, 14.749], [1.838, 4.056, 14.812], [7.805, 1.871, 14.813], [4.024, 1.765, 14.85], [1.89, 1.805, 16.319], [7.994, 7.734, 16.296], [7.938, 3.902, 16.378], [5.923, 5.833, 16.434], [3.932, 7.85, 16.523], [3.905, 3.752, 16.533], [5.939, 1.822, 16.621], [1.938, 5.833, 16.709], [7.921, 5.831, 18.408], [3.903, 1.808, 18.432], [5.947, 3.826, 18.42], [1.902, 7.863, 18.399], [7.943, 1.815, 18.378], [3.974, 5.804, 18.459], [1.888, 3.787, 18.417], [5.978, 7.819, 18.404], [1.918, 1.813, 20.261], [5.934, 5.826, 20.294], [1.933, 5.829, 20.299], [5.937, 1.803, 20.288], [7.925, 3.824, 20.296], [3.951, 7.817, 20.29], [3.895, 3.801, 20.312], [7.949, 7.83, 20.285], [3.916, 5.841, 22.215], [7.94, 1.811, 22.148], [1.892, 3.822, 22.182], [5.95, 7.828, 22.193], [3.939, 1.795, 22.174], [7.93, 5.832, 22.151], [5.9, 3.818, 22.162], [1.978, 7.845, 22.146]]}, "structure_relaxed_in_r2scan": {"lattice_angstrom": [[8.019, 0.0, 0.0], [0.0, 8.019, 0.0], [-0.213, -0.05, 37.765]], "species": ["Pt", "Pt", "Pt", "Pt", "Pt", "Cu", "Cu", "Pt", "Ga", "Pt", "Pt", "Pt", "Pt", "Pt", "Pt", "Pt", "Pt", "Ga", "Ga", "Ga", "Ga", "As", "As", "As", "As", "Ga", "Ga", "Ga", "Ga", "As", "As", "As", "As", "Ga", "Ga", "Ga", "Ga", "As", "As", "As", "As", "Ga", "Ga", "Ga", "Ga", "As", "As", "As", "As", "Ga", "Ga", "Ga", "Ga", "As", "As", "As", "As", "Ga", "Ga", "Ga", "Ga", "As", "As", "As", "As", "Ga", "Ga", "Ga", "Ga", "As", "As", "As", "As", "Ga", "Ga", "Ga", "Ga", "As", "As", "As", "Pt", "As", "Pt", "Ga", "Pt", "Pt", "Pt", "Pt", "Pt", "Ga", "Ga", "Pt", "Ga", "Ga", "Ga", "Pt", "Pt", "Pt", "Pt", "Pt", "Pt", "Cu", "Cu", "Pt", "Pt", "Pt", "Pt", "Pt", "Pt", "Pt", "Pt", "Cu", "Cu", "Pt", "Pt", "Pt", "Pt", "Pt", "Pt", "Pt", "Pt", "Pt", "Pt", "Pt", "Pt", "Pt", "Pt"], "cartesian_positions_angstrom": [[4.061, 3.849, -13.786], [0.096, 3.883, -13.793], [2.116, 1.854, -13.754], [0.188, 7.881, -13.787], [6.122, 5.912, -13.726], [6.128, 1.893, -13.798], [2.1, 5.884, -13.785], [4.244, 7.932, -13.646], [6.407, 7.927, -12.092], [6.084, 3.845, -11.971], [1.988, 3.849, -11.872], [3.954, 5.697, -11.861], [8.037, 1.859, -11.798], [2.143, 7.875, -11.865], [4.053, 1.981, -11.742], [0.095, 5.865, -11.79], [4.73, 7.74, -10.35], [2.011, 1.909, -10.149], [6.112, 5.676, -10.228], [2.026, 5.917, -10.138], [6.127, 2.152, -10.1], [2.058, 7.958, -8.586], [2.039, 3.947, -8.598], [6.063, 4.018, -8.446], [6.002, 0.293, -8.384], [4.002, 4.034, -7.124], [0.076, 3.976, -7.105], [0.089, 7.958, -7.132], [3.976, 0.056, -7.033], [4.008, 6.028, -5.676], [3.997, 2.062, -5.644], [8.031, 5.984, -5.678], [8.028, 1.964, -5.69], [6.015, 2.005, -4.253], [6.015, 6.015, -4.253], [2.005, 2.005, -4.253], [2.005, 6.015, -4.253], [6.015, 4.01, -2.835], [6.015, 0.0, -2.835], [2.005, 4.01, -2.835], [2.005, 0.0, -2.835], [0.0, 0.0, -1.418], [0.0, 4.01, -1.418], [4.01, 0.0, -1.418], [4.01, 4.01, -1.418], [0.0, 2.005, 0.0], [0.0, 6.015, 0.0], [4.01, 2.005, 0.0], [4.01, 6.015, 0.0], [2.005, 6.015, 1.418], [2.005, 2.005, 1.418], [6.015, 6.015, 1.418], [6.015, 2.005, 1.418], [2.005, 0.0, 2.835], [2.005, 4.01, 2.835], [6.015, 0.0, 2.835], [6.015, 4.01, 2.835], [4.01, 4.01, 4.253], [4.01, 0.0, 4.253], [8.019, 4.01, 4.253], [8.019, 0.0, 4.253], [4.038, 6.015, 5.691], [4.0, 2.002, 5.69], [8.028, 6.017, 5.682], [8.008, 2.009, 5.656], [2.025, 6.026, 7.094], [1.967, 2.009, 7.092], [6.027, 2.003, 7.097], [6.04, 6.024, 7.138], [1.986, 4.017, 8.515], [1.987, 0.01, 8.519], [6.08, 0.027, 8.556], [6.062, 3.992, 8.544], [4.019, 3.762, 9.871], [4.027, 0.267, 9.875], [0.032, 3.948, 10.024], [0.048, 7.971, 10.057], [3.84, 6.127, 11.129], [7.838, 5.926, 11.453], [0.291, 1.955, 11.513], [3.858, 2.046, 11.563], [6.07, 1.88, 12.611], [5.786, 5.942, 12.75], [3.876, 4.137, 12.831], [1.708, 5.785, 12.966], [3.698, 7.814, 12.926], [1.85, 1.922, 13.438], [5.861, 3.576, 14.443], [5.944, 0.138, 14.44], [7.63, 5.788, 14.507], [1.933, 7.646, 14.736], [3.828, 5.771, 14.756], [1.856, 4.049, 14.82], [7.776, 1.85, 14.867], [4.016, 1.772, 14.862], [1.868, 1.796, 16.327], [7.972, 7.708, 16.276], [7.933, 3.916, 16.363], [5.915, 5.818, 16.456], [3.919, 7.854, 16.533], [3.874, 3.743, 16.536], [5.896, 1.826, 16.634], [1.953, 5.826, 16.696], [7.935, 5.824, 18.405], [3.875, 1.808, 18.438], [5.943, 3.832, 18.402], [1.893, 7.842, 18.389], [7.927, 1.804, 18.361], [3.947, 5.79, 18.442], [1.87, 3.783, 18.412], [5.975, 7.795, 18.384], [1.901, 1.805, 20.276], [5.927, 5.822, 20.29], [1.926, 5.83, 20.269], [5.926, 1.809, 20.237], [7.909, 3.82, 20.28], [3.944, 7.814, 20.256], [3.903, 3.8, 20.296], [7.937, 7.83, 20.268], [3.914, 5.847, 22.153], [7.93, 1.812, 22.112], [1.896, 3.809, 22.129], [5.935, 7.838, 22.135], [3.946, 1.796, 22.124], [7.933, 5.836, 22.115], [5.903, 3.821, 22.134], [1.972, 7.844, 22.124]]}}, {"contact_face": "(111)", "contact_strains_percent": [2.7, -1.2], "area_angstrom2": 80.4, "formula": "As43Cu9Ga46Pt72", "electron_barrier_eV": 0.84, "hole_barrier_eV": 0.38, "interface_energy_J_per_m2": -0.1, "rough_electron_barriers_at_the_semiconductors_upper_and_lower_faces_from_the_field_in_its_middle_eV": [0.79, 0.9], "k_mesh": [6, 2, 1], "largest_force_eV_per_angstrom": 0.063, "relaxation_settled": true, "thickest_mixed_layer_angstrom": 3.0, "contact_atoms": 81, "contact_atoms_over_3.6_angstrom_from_the_semiconductors": 41, "structure_from_the_learned_potential": {"lattice_angstrom": [[4.01, 4.01, 0.0], [-12.029, 8.019, 0.0], [-5.283, 0.502, 39.786]], "species": ["Pt", "Pt", "Pt", "Pt", "Pt", "Pt", "Cu", "Pt", "Pt", "Cu", "Pt", "Cu", "As", "Pt", "Pt", "Ga", "Pt", "Pt", "Pt", "Pt", "Pt", "As", "Pt", "As", "Ga", "Pt", "Ga", "Pt", "Ga", "Ga", "As", "As", "As", "As", "As", "Ga", "Ga", "Ga", "Ga", "Ga", "As", "As", "As", "As", "As", "Ga", "Ga", "Ga", "Ga", "Ga", "As", "As", "As", "As", "As", "Ga", "Ga", "Ga", "Ga", "Ga", "As", "As", "As", "As", "As", "Ga", "Ga", "Ga", "Ga", "Ga", "As", "As", "As", "As", "As", "Ga", "Ga", "Ga", "Ga", "Ga", "As", "As", "As", "As", "As", "Ga", "Ga", "Ga", "Ga", "Ga", "As", "As", "As", "As", "As", "Ga", "Ga", "Ga", "Ga", "Ga", "As", "As", "Pt", "As", "As", "Pt", "As", "Pt", "Pt", "Pt", "Pt", "Pt", "Pt", "Pt", "Pt", "Pt", "Ga", "Ga", "Ga", "Ga", "Ga", "Ga", "Cu", "Cu", "Pt", "Pt", "Pt", "Pt", "Pt", "Pt", "Pt", "Pt", "Pt", "Cu", "Pt", "Pt", "Pt", "Pt", "Pt", "Pt", "Pt", "Pt", "Pt", "Pt", "Pt", "Pt", "Cu", "Cu", "Cu", "Pt", "Pt", "Pt", "Pt", "Pt", "Pt", "Pt", "Pt", "Pt", "Pt", "Pt", "Pt", "Pt", "Pt", "Pt", "Pt", "Pt", "Pt", "Pt", "Pt", "Pt"], "cartesian_positions_angstrom": [[-2.232, 2.851, -14.535], [-6.308, 8.811, -14.516], [-9.002, 9.415, -14.507], [2.471, 4.08, -14.49], [-5.019, 3.61, -14.388], [0.404, 2.087, -14.45], [-0.287, 4.839, -14.453], [-3.703, 8.102, -14.366], [-2.92, 5.536, -14.345], [-5.652, 6.192, -14.33], [-8.358, 6.799, -14.275], [-6.963, 11.44, -14.263], [-3.313, 3.804, -12.492], [1.282, 5.274, -12.38], [-7.592, 9.204, -12.255], [-5.171, 8.314, -12.195], [1.931, 2.489, -12.195], [-0.784, 3.42, -12.132], [-6.555, 5.068, -12.107], [-1.273, 6.329, -12.024], [-0.068, 0.632, -12.046], [-8.183, 6.906, -11.852], [-3.994, 6.162, -11.764], [-8.207, 10.79, -10.581], [0.035, 4.983, -10.283], [-5.808, 10.007, -10.245], [-5.7, 5.966, -9.938], [-1.521, 1.949, -9.957], [1.068, 1.857, -9.926], [-2.43, 6.116, -9.838], [-6.005, 8.087, -8.66], [-9.979, 7.946, -8.624], [-1.964, 3.9, -8.549], [1.98, 3.986, -8.51], [-6.029, 4.045, -8.426], [-7.982, 8.042, -7.167], [-4.084, 8.078, -7.098], [-11.945, 7.946, -7.113], [-4.001, 3.987, -7.061], [-0.002, 4.024, -7.026], [0.006, 1.964, -5.687], [-8.028, 6.053, -5.68], [-8.021, 9.992, -5.671], [0.001, 6.018, -5.635], [-4.003, 6.035, -5.69], [-6.015, 10.024, -4.253], [-2.005, 6.015, -4.253], [-6.015, 6.015, -4.253], [2.005, 2.005, -4.253], [-2.005, 2.005, -4.253], [-10.024, 8.019, -2.835], [-6.015, 4.01, -2.835], [-6.015, 8.019, -2.835], [2.005, 4.01, -2.835], [-2.005, 4.01, -2.835], [-4.01, 8.019, -1.418], [0.0, 4.01, -1.418], [-4.01, 4.01, -1.418], [-8.019, 8.019, -1.418], [0.0, 0.0, -1.418], [-8.019, 6.015, 0.0], [0.0, 6.015, 0.0], [-4.01, 6.015, 0.0], [-8.019, 10.024, 0.0], [0.0, 2.005, 0.0], [-2.005, 6.015, 1.418], [2.005, 2.005, 1.418], [-2.005, 2.005, 1.418], [-6.015, 6.015, 1.418], [-6.015, 10.024, 1.418], [-2.005, 8.019, 2.835], [2.005, 4.01, 2.835], [-2.005, 4.01, 2.835], [-6.015, 8.019, 2.835], [-10.024, 8.019, 2.835], [0.0, 4.01, 4.253], [-8.019, 8.019, 4.253], [0.0, 0.0, 4.253], [-4.01, 4.01, 4.253], [-4.01, 8.019, 4.253], [-0.008, 6.025, 5.685], [-8.034, 10.028, 5.65], [-0.008, 2.002, 5.673], [-4.016, 6.008, 5.681], [-7.98, 6.008, 5.688], [-6.023, 10.043, 7.023], [-10.026, 10.023, 7.078], [-2.006, 2.041, 7.107], [-2.024, 6.044, 7.112], [-5.978, 5.955, 7.165], [-5.974, 8.058, 8.441], [-10.039, 8.003, 8.483], [1.912, 4.01, 8.496], [-1.95, 4.059, 8.533], [-2.013, 7.947, 8.654], [-7.956, 7.802, 9.842], [-0.08, 0.125, 9.865], [-3.897, 3.737, 9.995], [-4.106, 8.181, 10.076], [-0.0, 4.182, 10.134], [-0.921, 2.199, 11.414], [-5.289, 6.335, 11.486], [-7.738, 6.01, 11.616], [-6.157, 10.413, 11.704], [2.633, 2.563, 11.647], [0.594, 5.923, 11.786], [-1.878, 6.393, 11.927], [-11.056, 8.732, 12.129], [-7.909, 8.782, 12.164], [-3.686, 4.696, 12.311], [-6.071, 6.828, 13.763], [-0.656, 2.348, 13.842], [-8.598, 11.311, 13.9], [-9.426, 7.028, 13.967], [-1.958, 7.85, 13.93], [-1.316, 5.081, 13.949], [-4.296, 8.772, 14.054], [1.134, 4.286, 13.98], [-3.223, 3.087, 14.242], [-10.266, 9.47, 14.389], [-7.176, 9.012, 14.494], [-3.759, 6.005, 14.476], [-1.043, 0.76, 16.187], [-7.784, 7.397, 16.331], [0.37, 5.484, 16.183], [-4.355, 4.216, 16.248], [-1.674, 3.488, 16.242], [-7.038, 4.831, 16.3], [0.932, 2.813, 16.292], [-5.67, 9.519, 16.358], [-10.509, 8.072, 16.369], [-8.441, 10.05, 16.379], [-5.119, 6.872, 16.354], [-2.214, 6.229, 16.392], [-2.826, 4.606, 18.54], [2.468, 3.255, 18.597], [-8.155, 5.933, 18.65], [-2.163, 1.919, 18.509], [-8.878, 8.594, 18.655], [-3.491, 7.288, 18.597], [-0.796, 6.625, 18.595], [0.477, 1.233, 18.596], [-6.18, 7.973, 18.638], [-0.171, 3.944, 18.58], [-6.874, 10.597, 18.676], [-5.492, 5.29, 18.625], [-3.295, 3.066, 20.789], [-10.001, 9.742, 20.86], [-4.625, 8.409, 20.865], [1.354, 4.404, 20.826], [-9.324, 7.06, 20.88], [-3.951, 5.745, 20.832], [-0.645, 2.382, 20.804], [-7.323, 9.072, 20.895], [-1.945, 7.749, 20.848], [-1.3, 5.055, 20.809], [-8.013, 11.734, 20.87], [-6.626, 6.419, 20.882], [0.235, 5.517, 23.058], [-10.449, 8.195, 23.09], [-5.103, 6.88, 23.097], [0.915, 2.858, 23.082], [-5.767, 9.548, 23.123], [-4.42, 4.193, 23.078], [-1.752, 3.511, 23.036], [-8.454, 10.208, 23.163], [-7.098, 4.881, 23.081], [-1.115, 0.826, 23.058], [-7.784, 7.547, 23.114], [-2.412, 6.185, 23.05]]}, "structure_relaxed_in_r2scan": {"lattice_angstrom": [[4.01, 4.01, 0.0], [-12.029, 8.019, 0.0], [-5.342, 0.645, 39.691]], "species": ["Pt", "Pt", "Pt", "Pt", "Pt", "Pt", "Cu", "Pt", "Pt", "Cu", "Pt", "Cu", "As", "Pt", "Pt", "Ga", "Pt", "Pt", "Pt", "Pt", "Pt", "As", "Pt", "As", "Ga", "Pt", "Ga", "Pt", "Ga", "Ga", "As", "As", "As", "As", "As", "Ga", "Ga", "Ga", "Ga", "Ga", "As", "As", "As", "As", "As", "Ga", "Ga", "Ga", "Ga", "Ga", "As", "As", "As", "As", "As", "Ga", "Ga", "Ga", "Ga", "Ga", "As", "As", "As", "As", "As", "Ga", "Ga", "Ga", "Ga", "Ga", "As", "As", "As", "As", "As", "Ga", "Ga", "Ga", "Ga", "Ga", "As", "As", "As", "As", "As", "Ga", "Ga", "Ga", "Ga", "Ga", "As", "As", "As", "As", "As", "Ga", "Ga", "Ga", "Ga", "Ga", "As", "As", "Pt", "As", "As", "Pt", "As", "Pt", "Pt", "Pt", "Pt", "Pt", "Pt", "Pt", "Pt", "Pt", "Ga", "Ga", "Ga", "Ga", "Ga", "Ga", "Cu", "Cu", "Pt", "Pt", "Pt", "Pt", "Pt", "Pt", "Pt", "Pt", "Pt", "Cu", "Pt", "Pt", "Pt", "Pt", "Pt", "Pt", "Pt", "Pt", "Pt", "Pt", "Pt", "Pt", "Cu", "Cu", "Cu", "Pt", "Pt", "Pt", "Pt", "Pt", "Pt", "Pt", "Pt", "Pt", "Pt", "Pt", "Pt", "Pt", "Pt", "Pt", "Pt", "Pt", "Pt", "Pt", "Pt", "Pt"], "cartesian_positions_angstrom": [[-2.237, 2.776, -14.507], [-6.276, 8.734, -14.524], [-8.959, 9.368, -14.478], [2.487, 4.026, -14.455], [-4.989, 3.554, -14.417], [0.424, 2.027, -14.414], [-0.292, 4.777, -14.466], [-3.656, 8.076, -14.354], [-2.918, 5.486, -14.295], [-5.616, 6.141, -14.388], [-8.338, 6.753, -14.292], [-6.946, 11.385, -14.292], [-3.29, 3.789, -12.45], [1.235, 5.194, -12.388], [-7.528, 9.29, -12.262], [-5.144, 8.328, -12.181], [1.926, 2.494, -12.198], [-0.821, 3.364, -12.147], [-6.576, 5.146, -12.117], [-1.306, 6.414, -12.021], [-0.072, 0.634, -12.02], [-8.188, 6.983, -11.893], [-4.024, 6.17, -11.744], [-8.249, 10.783, -10.554], [-0.087, 5.005, -10.323], [-5.726, 10.04, -10.243], [-5.732, 5.996, -9.928], [-1.622, 1.935, -9.967], [1.043, 1.828, -9.959], [-2.456, 6.188, -9.827], [-5.998, 8.121, -8.648], [-9.983, 7.952, -8.614], [-1.976, 3.909, -8.542], [1.975, 3.983, -8.49], [-6.031, 4.084, -8.386], [-7.985, 8.067, -7.174], [-4.09, 8.097, -7.079], [-11.954, 7.953, -7.11], [-4.0, 3.987, -7.045], [-0.011, 4.009, -7.026], [0.004, 1.962, -5.679], [-8.028, 6.078, -5.679], [-8.021, 10.001, -5.664], [0.001, 6.012, -5.633], [-4.003, 6.043, -5.688], [-6.015, 10.024, -4.253], [-2.005, 6.015, -4.253], [-6.015, 6.015, -4.253], [2.005, 2.005, -4.253], [-2.005, 2.005, -4.253], [-10.024, 8.019, -2.835], [-6.015, 4.01, -2.835], [-6.015, 8.019, -2.835], [2.005, 4.01, -2.835], [-2.005, 4.01, -2.835], [-4.01, 8.019, -1.418], [0.0, 4.01, -1.418], [-4.01, 4.01, -1.418], [-8.019, 8.019, -1.418], [0.0, 0.0, -1.418], [-8.019, 6.015, 0.0], [0.0, 6.015, 0.0], [-4.01, 6.015, 0.0], [-8.019, 10.024, 0.0], [0.0, 2.005, 0.0], [-2.005, 6.015, 1.418], [2.005, 2.005, 1.418], [-2.005, 2.005, 1.418], [-6.015, 6.015, 1.418], [-6.015, 10.024, 1.418], [-2.005, 8.019, 2.835], [2.005, 4.01, 2.835], [-2.005, 4.01, 2.835], [-6.015, 8.019, 2.835], [-10.024, 8.019, 2.835], [0.0, 4.01, 4.253], [-8.019, 8.019, 4.253], [0.0, 0.0, 4.253], [-4.01, 4.01, 4.253], [-4.01, 8.019, 4.253], [-0.005, 6.018, 5.672], [-8.051, 10.024, 5.654], [-0.017, 1.997, 5.679], [-4.015, 6.004, 5.665], [-7.997, 6.004, 5.676], [-6.035, 10.024, 7.018], [-10.042, 10.012, 7.093], [-2.018, 2.018, 7.109], [-2.02, 6.017, 7.081], [-5.991, 5.926, 7.12], [-5.984, 8.015, 8.406], [-10.073, 7.976, 8.504], [1.895, 3.999, 8.514], [-1.971, 4.043, 8.52], [-1.997, 7.931, 8.599], [-7.964, 7.747, 9.803], [-0.116, 0.022, 9.914], [-3.916, 3.724, 9.99], [-4.085, 8.102, 10.0], [-0.046, 4.154, 10.136], [-0.988, 2.192, 11.472], [-5.284, 6.322, 11.519], [-7.705, 5.924, 11.536], [-6.077, 10.445, 11.718], [2.765, 2.272, 11.638], [0.533, 5.927, 11.775], [-1.909, 6.44, 11.947], [-11.174, 8.727, 12.171], [-7.616, 8.638, 12.142], [-3.635, 4.718, 12.304], [-6.062, 6.852, 13.808], [-0.698, 2.346, 13.926], [-8.666, 11.29, 13.902], [-9.302, 7.054, 13.966], [-1.931, 7.862, 13.977], [-1.324, 5.09, 14.001], [-4.28, 8.756, 14.15], [1.117, 4.29, 14.03], [-3.237, 3.083, 14.269], [-10.312, 9.432, 14.385], [-7.178, 9.083, 14.513], [-3.756, 5.98, 14.49], [-0.972, 0.768, 16.277], [-7.688, 7.43, 16.39], [0.382, 5.474, 16.227], [-4.336, 4.183, 16.297], [-1.663, 3.49, 16.293], [-6.993, 4.834, 16.354], [0.985, 2.821, 16.302], [-5.622, 9.51, 16.36], [-10.381, 8.094, 16.4], [-8.373, 10.114, 16.405], [-5.031, 6.848, 16.402], [-2.236, 6.201, 16.444], [-2.82, 4.62, 18.554], [2.479, 3.284, 18.591], [-8.151, 5.953, 18.646], [-2.151, 1.94, 18.517], [-8.848, 8.618, 18.647], [-3.48, 7.303, 18.619], [-0.787, 6.642, 18.608], [0.501, 1.26, 18.589], [-6.162, 7.988, 18.627], [-0.158, 3.963, 18.558], [-6.857, 10.614, 18.637], [-5.484, 5.302, 18.62], [-3.297, 3.091, 20.798], [-10.004, 9.783, 20.821], [-4.639, 8.443, 20.833], [1.351, 4.449, 20.803], [-9.336, 7.097, 20.83], [-3.972, 5.758, 20.809], [-0.645, 2.416, 20.777], [-7.326, 9.111, 20.856], [-1.96, 7.775, 20.819], [-1.313, 5.088, 20.788], [-8.016, 11.763, 20.824], [-6.642, 6.458, 20.848], [0.205, 5.563, 23.026], [-10.457, 8.245, 23.008], [-5.115, 6.93, 23.034], [0.893, 2.917, 23.01], [-5.77, 9.612, 23.056], [-4.44, 4.231, 23.046], [-1.767, 3.562, 22.994], [-8.47, 10.253, 23.097], [-7.11, 4.926, 23.029], [-1.137, 0.878, 23.007], [-7.794, 7.586, 23.077], [-2.442, 6.228, 23.02]]}}], "notes_on_the_results": {"notes": ["in all of its cells the two crystals have mixed, so the interface isn't abrupt: the barrier there is that of the mixed layer found, and not of the contact's own crystal and face, and the interface energy includes the heat of that reaction, as far as this thin cell and short search let it go", "the search could add or remove atoms at the chemical potentials given, as if from a reservoir, and the interface energy includes what that gained; had the two crystals been their only source, with pure elements left over, the same cells would give 0.14 J/m², or less if those elements reacted in turn", "the calculated gap is 0.2 to 0.4 eV narrower than the measured one"]}, "run_times": ["structure search with the learned potential PET-MAD, 2 runs (127 to 170 atoms): 832 to 1,006 s each on 16 vCPUs (AMD EPYC).", "r²SCAN relaxation in our DFT code, 2 runs (127 to 170 atoms): 199 to 1,018 s each on 16 vCPUs (AMD EPYC, Intel Xeon).", "r²SCAN single point in our DFT code (127 atoms): 858 s on 16 vCPUs (AMD EPYC).", "r²SCAN single point in our DFT code (170 atoms): 266 s on 60 vCPUs (Intel Xeon)."]}